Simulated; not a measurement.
{"material": "amorphous Y₀.₈Zr₀.₂O₁.₆ on Si", "family": "amorphous insulators on silicon, germanium and other cubic channels", "design": {"channel": "Si", "host": "Y", "guest": "Zr", "share": 0.2, "nitrogen": 0}, "what": "one periodic stack of amorphous Y₀.₈Zr₀.₂O₁.₆ and Si(001), with two interfaces", "formula": "Y32Zr8O80Si88", "method": "A stack is periodic, with two abrupt interfaces on Si(001), and has no native oxide, interlayer, hydrogen or fixed charge. The insulator has just enough extra anions to take the electrons of the faces' cut bonds. The insulator was melted and quenched between the faces by the learned potential PET-MAD, with every mass set to 25 u, under restraints that keep the channel whole, its back bonds free of anions, the anions apart and the film unpolarised. Then r²SCAN relaxed it for up to about eight steps at one k-point, with the channel's inner planes held, and lined up the two sides by the potentials at their atoms. The insulator's edges are medians over 6 cells of the glass alone, which PET-MAD quenched and r²SCAN relaxed. They are from PBE0 with 1/ε∞ of exact exchange, in one snapshot of PET-MAD's zero-point and 300 K vibrations. The channel's edges are HSE06's at r²SCAN's lattice, with the valence edge raised as spin–orbit coupling raises r²SCAN's. The code is our DFT code, but for the channel's lattice and spin–orbit shift and the glass's ε∞, which are VASP's.", "check_against_measurements": {"summary": "This method failed its check, against internal photoemission from one group on 12 channels and photoemission from seven groups on silicon. Between channels, a change in the insulator's conduction edge over the channel's valence edge was 0.68 eV off (root mean square), where 0.5 was allowed and predicting no change gives 0.70. A change of insulator was 0.69 eV off for electrons, against 0.64, and 0.87 for holes, against 0.92. Without silica, both were about twice as far off as predicting no change. Against internal photoemission, the conduction edges of insulators other than silica lay 0.5 eV too low on silicon, on average, and 0.5 eV too high on germanium. Barriers for holes were 0.7 eV too high on average, and Al₂O₃'s and HfO₂'s on silicon 0.9 to 2.3 eV too high. Nine of the alloy channels weren't compared, SiGe among them. The channel's gap, which the barrier for electrons subtracts, is unchecked, as are the density, the permittivity and the bonds.", "properties": {}}, "caveats": ["The potential feels no long-range field, and it sets where the ions near the interface end up, and so the interface's dipole. Melting eight pairs again in r²SCAN moved their mean barriers by up to 0.7 eV, and the standard errors leave that out.", "A stack has a gap if r²SCAN gives it over 0.3 eV at its one k-point. The others are averaged in, and the mean is unsound if they are the majority.", "By our own rule, a cell is partly crystallised if its cations' strongest Bragg peak is over half a perfect crystal's. Glassy ones have 0.15 to 0.4 of it, and some lie between.", "The hybrid's gaps of these glasses can miss those of real films by about 2 eV either way. Silica's is 9.9 eV against a measured 8.9 (Afanas'ev and Stesmans, 2000)."], "against_photoemission": "This very pair wasn't compared. In the check's Y₂O₃ on Si, the insulator's conduction edge over the channel's valence edge is 0.13 eV below the median of 2 series of measurements (whose values span 0.4 eV), and the barrier for holes is 0.14 eV below the median of 2 series of measurements (whose values span 0.8 eV). This design may miss by another amount.", "this_stack": {"electron_barrier_ev": 1.667, "hole_barrier_ev": 2.822, "r2scan_gap_at_one_k_point_ev": 1.202}, "mean_of_all_stacks": {"electron_barrier_ev": 1.577, "hole_barrier_ev": 2.912, "percent_with_a_gap": 100.0}, "partly_crystallised": false, "strongest_bragg_peak_of_the_cations": 0.352, "mean_atom_of_the_channel_faces": {"bonds_to_insulator_anions": 2.0, "bonds_to_insulator_cations": 0.0, "bonds_along_the_face": 0.0, "share_with_under_four_bonds": 0.0}, "largest_force_left_ev_angstrom": 0.07, "quench_ps": 13.8, "structure_from_learned_potential": {"lattice_angstrom": [[10.88, 0.0, 0.0], [0.0, 10.88, 0.0], [0.0, 0.0, 30.243]], "sites_fractional": [["Si", 0.9719, 0.9856, 0.4558], ["Si", 0.2828, 0.275, 0.4503], ["Si", 0.9883, 0.4558, 0.4551], ["Si", 0.2885, 0.7605, 0.4432], ["Si", 0.4784, 0.9828, 0.4533], ["Si", 0.7511, 0.2803, 0.457], ["Si", 0.4799, 0.489, 0.4409], ["Si", 0.7609, 0.7777, 0.4595], ["Si", 0.1285, 0.3682, 0.4051], ["Si", 0.3765, 0.1231, 0.406], ["Si", 0.1244, 0.8774, 0.411], ["Si", 0.3787, 0.6257, 0.3947], ["Si", 0.6287, 0.3775, 0.4028], ["Si", 0.8624, 0.1266, 0.4106], ["Si", 0.6282, 0.8792, 0.4085], ["Si", 0.8748, 0.6216, 0.4157], ["Si", 0.996, 0.2441, 0.362], ["Si", 0.2462, 0.9999, 0.3617], ["Si", 0.0, 0.7462, 0.365], ["Si", 0.2444, 0.4967, 0.3577], ["Si", 0.5024, 0.2473, 0.36], ["Si", 0.7492, 0.002, 0.3613], ["Si", 0.5102, 0.7569, 0.3582], ["Si", 0.7559, 0.5065, 0.3617], ["Si", 0.125, 0.125, 0.3148], ["Si", 0.375, 0.375, 0.3148], ["Si", 0.125, 0.625, 0.3148], ["Si", 0.375, 0.875, 0.3148], ["Si", 0.625, 0.125, 0.3148], ["Si", 0.875, 0.375, 0.3148], ["Si", 0.625, 0.625, 0.3148], ["Si", 0.875, 0.875, 0.3148], ["Si", 0.0, 0.0, 0.2698], ["Si", 0.25, 0.25, 0.2698], ["Si", 0.0, 0.5, 0.2698], ["Si", 0.25, 0.75, 0.2698], ["Si", 0.5, 0.0, 0.2698], ["Si", 0.75, 0.25, 0.2698], ["Si", 0.5, 0.5, 0.2698], ["Si", 0.75, 0.75, 0.2698], ["Si", 0.125, 0.375, 0.2248], ["Si", 0.375, 0.125, 0.2248], ["Si", 0.125, 0.875, 0.2248], ["Si", 0.375, 0.625, 0.2248], ["Si", 0.625, 0.375, 0.2248], ["Si", 0.875, 0.125, 0.2248], ["Si", 0.625, 0.875, 0.2248], ["Si", 0.875, 0.625, 0.2248], ["Si", 0.0, 0.25, 0.1799], ["Si", 0.25, 0.0, 0.1799], ["Si", 0.0, 0.75, 0.1799], ["Si", 0.25, 0.5, 0.1799], ["Si", 0.5, 0.25, 0.1799], ["Si", 0.75, 0.0, 0.1799], ["Si", 0.5, 0.75, 0.1799], ["Si", 0.75, 0.5, 0.1799], ["Si", 0.125, 0.125, 0.1349], ["Si", 0.375, 0.375, 0.1349], ["Si", 0.125, 0.625, 0.1349], ["Si", 0.375, 0.875, 0.1349], ["Si", 0.625, 0.125, 0.1349], ["Si", 0.875, 0.375, 0.1349], ["Si", 0.625, 0.625, 0.1349], ["Si", 0.875, 0.875, 0.1349], ["Si", 0.0024, 0.9995, 0.0886], ["Si", 0.2524, 0.2487, 0.0888], ["Si", 0.9969, 0.5039, 0.0909], ["Si", 0.2463, 0.754, 0.0906], ["Si", 0.5065, 0.9955, 0.0875], ["Si", 0.7499, 0.253, 0.0911], ["Si", 0.5, 0.5005, 0.0886], ["Si", 0.7495, 0.7518, 0.0866], ["Si", 0.1238, 0.3817, 0.0474], ["Si", 0.3829, 0.1258, 0.0429], ["Si", 0.1323, 0.8809, 0.0417], ["Si", 0.37, 0.6295, 0.0465], ["Si", 0.6339, 0.3805, 0.0439], ["Si", 0.876, 0.1303, 0.0469], ["Si", 0.6322, 0.8752, 0.0366], ["Si", 0.882, 0.6289, 0.0422], ["Si", 0.9866, 0.2702, 0.0035], ["Si", 0.283, 0.9809, 0.9954], ["Si", 0.0222, 0.7416, 0.9968], ["Si", 0.2207, 0.5302, 0.0027], ["Si", 0.5285, 0.2387, 0.9997], ["Si", 0.7429, 0.0382, 0.9958], ["Si", 0.4754, 0.7588, 0.9978], ["Si", 0.7809, 0.4815, 0.9972], ["O", 0.3957, 0.8549, 0.4645], ["Y", 0.8182, 0.6992, 0.571], ["O", 0.4741, 0.2, 0.8011], ["O", 0.7239, 0.3249, 0.689], ["O", 0.6431, 0.5835, 0.5695], ["O", 0.1533, 0.6224, 0.8321], ["O", 0.1739, 0.7789, 0.7545], ["O", 0.6807, 0.8117, 0.6549], ["O", 0.3719, 0.5906, 0.6565], ["O", 0.2124, 0.0936, 0.705], ["O", 0.9935, 0.2978, 0.5958], ["O", 0.7012, 0.7736, 0.7745], ["O", 0.7186, 0.2059, 0.8883], ["Y", 0.2248, 0.8248, 0.8219], ["O", 0.9824, 0.1795, 0.8728], ["Y", 0.0971, 0.9163, 0.7126], ["O", 0.6309, 0.6458, 0.8764], ["O", 0.4918, 0.0395, 0.5022], ["Y", 0.5364, 0.2147, 0.6412], ["O", 0.3603, 0.4683, 0.7555], ["O", 0.239, 0.2322, 0.7837], ["Zr", 0.2054, 0.5925, 0.8973], ["O", 0.3395, 0.9837, 0.7898], ["O", 0.4951, 0.6694, 0.9555], ["Y", 0.5452, 0.4885, 0.9143], ["Y", 0.7856, 0.6883, 0.7102], ["Y", 0.4729, 0.7113, 0.5286], ["O", 0.6733, 0.4025, 0.7698], ["O", 0.038, 0.4837, 0.8887], ["O", 0.4676, 0.3092, 0.9577], ["O", 0.4225, 0.0632, 0.6184], ["Y", 0.8039, 0.7319, 0.9076], ["Y", 0.4766, 0.7806, 0.8902], ["O", 0.1616, 0.0017, 0.858], ["Y", 0.143, 0.1593, 0.6408], ["O", 0.8806, 0.3686, 0.9834], ["O", 0.1647, 0.0988, 0.5726], ["Zr", 0.7038, 0.0163, 0.8889], ["O", 0.4331, 0.2518, 0.7003], ["Y", 0.0331, 0.4987, 0.6472], ["O", 0.6249, 0.1304, 0.9842], ["Y", 0.0451, 0.165, 0.8057], ["O", 0.5115, 0.0059, 0.7246], ["Y", 0.2617, 0.2638, 0.9461], ["O", 0.7056, 0.0149, 0.8193], ["O", 0.6027, 0.6052, 0.7064], ["Zr", 0.8524, 0.3674, 0.7441], ["Y", 0.5713, 0.6272, 0.6357], ["O", 0.3657, 0.5278, 0.8793], ["Y", 0.6721, 0.2462, 0.8191], ["O", 0.2164, 0.3451, 0.6497], ["Y", 0.067, 0.9013, 0.5651], ["O", 0.7031, 0.0877, 0.6407], ["O", 0.4314, 0.2881, 0.577], ["Y", 0.543, 0.9079, 0.7897], ["O", 0.8618, 0.6061, 0.6397], ["O", 0.7404, 0.5258, 0.9479], ["O", 0.0504, 0.2237, 0.9577], ["O", 0.1273, 0.6372, 0.9813], ["Y", 0.5596, 0.4197, 0.5397], ["O", 0.6573, 0.8587, 0.9202], ["O", 0.1804, 0.5749, 0.6057], ["O", 0.9662, 0.7961, 0.9515], ["Y", 0.1834, 0.3695, 0.7292], ["Y", 0.8526, 0.2391, 0.6445], ["O", 0.2433, 0.7966, 0.5586], ["Y", 0.5019, 0.9186, 0.6592], ["O", 0.5271, 0.4219, 0.6364], ["O", 0.8736, 0.886, 0.5915], ["O", 0.8734, 0.8766, 0.4675], ["O", 0.284, 0.6656, 0.4842], ["O", 0.2386, 0.2253, 0.4987], ["Y", 0.0531, 0.2359, 0.5297], ["O", 0.2557, 0.4669, 0.9556], ["O", 0.0155, 0.9844, 0.7767], ["Zr", 0.3416, 0.4463, 0.6155], ["O", 0.8511, 0.2177, 0.7797], ["Y", 0.6953, 0.5735, 0.8133], ["O", 0.8224, 0.0341, 0.9506], ["O", 0.1448, 0.5527, 0.7036], ["O", 0.6969, 0.7542, 0.5072], ["O", 0.2631, 0.7633, 0.8953], ["Zr", 0.823, 0.9419, 0.6501], ["Y", 0.3766, 0.3825, 0.8243], ["Zr", 0.2743, 0.747, 0.623], ["O", 0.3836, 0.8738, 0.9811], ["O", 0.4246, 0.7627, 0.8165], ["Y", 0.5433, 0.4193, 0.7169], ["O", 0.8692, 0.9196, 0.8751], ["Y", 0.3448, 0.0894, 0.8519], ["O", 0.9617, 0.0755, 0.657], ["Zr", 0.3682, 0.1219, 0.745], ["O", 0.5373, 0.5536, 0.4846], ["O", 0.9811, 0.3357, 0.6918], ["Zr", 0.9878, 0.5333, 0.8239], ["Y", 0.1606, 0.6081, 0.5342], ["O", 0.1284, 0.8622, 0.6353], ["O", 0.0361, 0.386, 0.7816], ["O", 0.8963, 0.8578, 0.7045], ["Y", 0.8898, 0.3306, 0.9022], ["O", 0.8309, 0.4306, 0.8426], ["O", 0.3873, 0.3812, 0.4622], ["Y", 0.8582, 0.883, 0.8026], ["O", 0.0134, 0.0438, 0.5035], ["O", 0.4614, 0.7763, 0.6013], ["Y", 0.3058, 0.6548, 0.7277], ["O", 0.5643, 0.4106, 0.8483], ["O", 0.0625, 0.4519, 0.5027], ["Y", 0.3628, 0.1137, 0.5507], ["O", 0.2325, 0.051, 0.9513], ["O", 0.8655, 0.5553, 0.7597], ["O", 0.8765, 0.6855, 0.8385], ["O", 0.385, 0.5397, 0.5588], ["O", 0.997, 0.7136, 0.5425], ["O", 0.3415, 0.8181, 0.6821], ["O", 0.2983, 0.2671, 0.8794], ["Y", 0.0273, 0.0191, 0.9126], ["O", 0.8868, 0.3467, 0.4685], ["O", 0.6784, 0.2846, 0.5035], ["O", 0.5066, 0.9797, 0.8684]]}, "structure_after_r2scan": {"lattice_angstrom": [[10.88, 0.0, 0.0], [0.0, 10.88, 0.0], [0.0, 0.0, 30.243]], "sites_fractional": [["Si", 0.9679, 0.986, 0.4547], ["Si", 0.2801, 0.2757, 0.4497], ["Si", 0.9848, 0.4536, 0.4541], ["Si", 0.2804, 0.7606, 0.4411], ["Si", 0.4746, 0.9799, 0.4529], ["Si", 0.7469, 0.2803, 0.4551], ["Si", 0.4745, 0.493, 0.4399], ["Si", 0.7601, 0.7759, 0.4592], ["Si", 0.1259, 0.3683, 0.4046], ["Si", 0.3754, 0.1234, 0.4062], ["Si", 0.12, 0.8804, 0.4099], ["Si", 0.3735, 0.6273, 0.3932], ["Si", 0.6252, 0.3812, 0.4024], ["Si", 0.8583, 0.1264, 0.41], ["Si", 0.6265, 0.8778, 0.4088], ["Si", 0.873, 0.6213, 0.4158], ["Si", 0.9943, 0.2431, 0.3615], ["Si", 0.2465, 0.0001, 0.3612], ["Si", 0.9983, 0.746, 0.3644], ["Si", 0.2427, 0.4948, 0.357], ["Si", 0.5015, 0.2476, 0.36], ["Si", 0.7475, 0.9999, 0.3609], ["Si", 0.5091, 0.7566, 0.358], ["Si", 0.7554, 0.5064, 0.3611], ["Si", 0.125, 0.125, 0.3148], ["Si", 0.375, 0.375, 0.3148], ["Si", 0.125, 0.625, 0.3148], ["Si", 0.375, 0.875, 0.3148], ["Si", 0.625, 0.125, 0.3148], ["Si", 0.875, 0.375, 0.3148], ["Si", 0.625, 0.625, 0.3148], ["Si", 0.875, 0.875, 0.3148], ["Si", 0.0, 0.0, 0.2698], ["Si", 0.25, 0.25, 0.2698], ["Si", 0.0, 0.5, 0.2698], ["Si", 0.25, 0.75, 0.2698], ["Si", 0.5, 0.0, 0.2698], ["Si", 0.75, 0.25, 0.2698], ["Si", 0.5, 0.5, 0.2698], ["Si", 0.75, 0.75, 0.2698], ["Si", 0.125, 0.375, 0.2248], ["Si", 0.375, 0.125, 0.2248], ["Si", 0.125, 0.875, 0.2248], ["Si", 0.375, 0.625, 0.2248], ["Si", 0.625, 0.375, 0.2248], ["Si", 0.875, 0.125, 0.2248], ["Si", 0.625, 0.875, 0.2248], ["Si", 0.875, 0.625, 0.2248], ["Si", 0.0, 0.25, 0.1799], ["Si", 0.25, 0.0, 0.1799], ["Si", 0.0, 0.75, 0.1799], ["Si", 0.25, 0.5, 0.1799], ["Si", 0.5, 0.25, 0.1799], ["Si", 0.75, 0.0, 0.1799], ["Si", 0.5, 0.75, 0.1799], ["Si", 0.75, 0.5, 0.1799], ["Si", 0.125, 0.125, 0.1349], ["Si", 0.375, 0.375, 0.1349], ["Si", 0.125, 0.625, 0.1349], ["Si", 0.375, 0.875, 0.1349], ["Si", 0.625, 0.125, 0.1349], ["Si", 0.875, 0.375, 0.1349], ["Si", 0.625, 0.625, 0.1349], ["Si", 0.875, 0.875, 0.1349], ["Si", 0.0025, 0.9989, 0.0887], ["Si", 0.2522, 0.2479, 0.0889], ["Si", 0.9969, 0.5031, 0.0908], ["Si", 0.2459, 0.7534, 0.0904], ["Si", 0.506, 0.9946, 0.0877], ["Si", 0.7493, 0.253, 0.091], ["Si", 0.4995, 0.5002, 0.0889], ["Si", 0.7494, 0.7509, 0.0868], ["Si", 0.1226, 0.3786, 0.0472], ["Si", 0.3801, 0.123, 0.0432], ["Si", 0.1298, 0.8786, 0.0412], ["Si", 0.3683, 0.6269, 0.0467], ["Si", 0.6301, 0.3781, 0.0437], ["Si", 0.8741, 0.1279, 0.0472], ["Si", 0.63, 0.8726, 0.0369], ["Si", 0.8795, 0.6263, 0.042], ["Si", 0.9832, 0.2678, 0.0037], ["Si", 0.2815, 0.9779, 0.9953], ["Si", 0.0207, 0.7372, 0.9965], ["Si", 0.22, 0.5271, 0.0027], ["Si", 0.5254, 0.2339, 0.9999], ["Si", 0.7401, 0.035, 0.9966], ["Si", 0.4726, 0.756, 0.9981], ["Si", 0.7774, 0.4781, 0.9974], ["O", 0.3896, 0.8524, 0.4625], ["Y", 0.8128, 0.6983, 0.5707], ["O", 0.4696, 0.1927, 0.8018], ["O", 0.7221, 0.3248, 0.6892], ["O", 0.6464, 0.5711, 0.5705], ["O", 0.1444, 0.6193, 0.8326], ["O", 0.1733, 0.7758, 0.7534], ["O", 0.676, 0.8076, 0.6534], ["O", 0.3655, 0.5888, 0.6551], ["O", 0.2067, 0.0895, 0.7059], ["O", 0.9893, 0.2937, 0.5959], ["O", 0.6962, 0.7672, 0.775], ["O", 0.7154, 0.1974, 0.8892], ["Y", 0.2212, 0.8181, 0.8215], ["O", 0.9766, 0.1702, 0.8727], ["Y", 0.0899, 0.9134, 0.7131], ["O", 0.6245, 0.6389, 0.8768], ["O", 0.4854, 0.0306, 0.503], ["Y", 0.5315, 0.213, 0.6407], ["O", 0.3559, 0.463, 0.7552], ["O", 0.2341, 0.2286, 0.7836], ["Zr", 0.2003, 0.587, 0.8976], ["O", 0.3348, 0.9792, 0.7914], ["O", 0.4909, 0.6651, 0.9559], ["Y", 0.5378, 0.4813, 0.915], ["Y", 0.7797, 0.6837, 0.7102], ["Y", 0.4551, 0.7168, 0.5274], ["O", 0.6683, 0.397, 0.7706], ["O", 0.0339, 0.4758, 0.8891], ["O", 0.4638, 0.3015, 0.9572], ["O", 0.4158, 0.063, 0.6182], ["Y", 0.797, 0.7222, 0.9092], ["Y", 0.4721, 0.7736, 0.8907], ["O", 0.1555, 0.9935, 0.8579], ["Y", 0.142, 0.1529, 0.6408], ["O", 0.877, 0.3656, 0.9834], ["O", 0.1615, 0.0966, 0.572], ["Zr", 0.6997, 0.0085, 0.8896], ["O", 0.4346, 0.2423, 0.7016], ["Y", 0.0278, 0.4952, 0.6472], ["O", 0.6229, 0.1268, 0.9839], ["Y", 0.0404, 0.158, 0.8061], ["O", 0.5037, 0.9954, 0.7251], ["Y", 0.2561, 0.2602, 0.9464], ["O", 0.7017, 0.0084, 0.8199], ["O", 0.5963, 0.6009, 0.7057], ["Zr", 0.8473, 0.3634, 0.7447], ["Y", 0.5666, 0.6217, 0.6347], ["O", 0.3598, 0.522, 0.8785], ["Y", 0.6685, 0.2406, 0.8202], ["O", 0.2144, 0.3395, 0.6493], ["Y", 0.0629, 0.899, 0.5647], ["O", 0.6987, 0.0856, 0.6414], ["O", 0.425, 0.2899, 0.5758], ["Y", 0.5382, 0.9033, 0.7905], ["O", 0.8587, 0.6041, 0.6405], ["O", 0.7352, 0.5222, 0.9481], ["O", 0.0448, 0.2194, 0.9576], ["O", 0.1257, 0.6327, 0.981], ["Y", 0.5531, 0.4219, 0.5369], ["O", 0.6528, 0.8516, 0.9217], ["O", 0.1739, 0.5692, 0.6046], ["O", 0.9645, 0.7896, 0.9508], ["Y", 0.1772, 0.3646, 0.7294], ["Y", 0.8506, 0.2357, 0.6454], ["O", 0.2428, 0.7934, 0.5571], ["Y", 0.4973, 0.9163, 0.6585], ["O", 0.5167, 0.4177, 0.6383], ["O", 0.8708, 0.8848, 0.5913], ["O", 0.8724, 0.8753, 0.4671], ["O", 0.2723, 0.6655, 0.4821], ["O", 0.236, 0.2257, 0.4984], ["Y", 0.0494, 0.2334, 0.5294], ["O", 0.2574, 0.4637, 0.9557], ["O", 0.0091, 0.977, 0.777], ["Zr", 0.3353, 0.4428, 0.6144], ["O", 0.8471, 0.2121, 0.7795], ["Y", 0.6901, 0.5685, 0.814], ["O", 0.8189, 0.0274, 0.9512], ["O", 0.142, 0.5482, 0.7027], ["O", 0.6975, 0.7516, 0.5071], ["O", 0.2593, 0.7575, 0.8955], ["Zr", 0.8178, 0.9386, 0.6499], ["Y", 0.3715, 0.375, 0.8244], ["Zr", 0.2714, 0.743, 0.6221], ["O", 0.3827, 0.8715, 0.9805], ["O", 0.4204, 0.7568, 0.8169], ["Y", 0.5392, 0.4139, 0.7175], ["O", 0.864, 0.9112, 0.8758], ["Y", 0.3395, 0.0809, 0.8541], ["O", 0.9593, 0.0708, 0.6571], ["Zr", 0.3636, 0.1159, 0.7461], ["O", 0.5286, 0.5604, 0.4839], ["O", 0.9788, 0.3321, 0.6924], ["Zr", 0.9812, 0.526, 0.8248], ["Y", 0.1538, 0.6054, 0.5334], ["O", 0.1268, 0.8589, 0.6341], ["O", 0.0308, 0.3812, 0.7821], ["O", 0.8909, 0.8527, 0.7037], ["Y", 0.8862, 0.3217, 0.9028], ["O", 0.8252, 0.4217, 0.8431], ["O", 0.3839, 0.3833, 0.4615], ["Y", 0.8526, 0.875, 0.804], ["O", 0.0099, 0.0439, 0.5025], ["O", 0.4579, 0.7742, 0.6002], ["Y", 0.3031, 0.6498, 0.7267], ["O", 0.5586, 0.4023, 0.8494], ["O", 0.0574, 0.449, 0.5021], ["Y", 0.3582, 0.1135, 0.5501], ["O", 0.2311, 0.0469, 0.9509], ["O", 0.86, 0.5513, 0.7601], ["O", 0.8686, 0.6769, 0.8397], ["O", 0.3804, 0.5421, 0.5583], ["O", 0.9926, 0.7123, 0.5426], ["O", 0.3391, 0.8137, 0.6805], ["O", 0.292, 0.2602, 0.8795], ["Y", 0.0224, 0.0103, 0.9131], ["O", 0.8831, 0.3448, 0.4669], ["O", 0.6722, 0.2856, 0.5014], ["O", 0.5033, 0.9722, 0.869]]}, "definitions": "The barrier for holes is the channel's valence edge less the insulator's, and that for electrons is the insulator's conduction edge less the channel's. By our own rule, the glass's valence edge passes over one filled level for every 20 anions, which in oxides usually puts it 0.2 to 0.7 eV under the highest, and with nitrogen can put it further. Its conduction edge passes over up to as many empty levels that are spread over fewer than ten atoms.", "run_times": ["r²SCAN and HSE06 on the channel's crystal in our DFT code (8 atoms): 26 s on 16 vCPUs (Intel Xeon).", "melt, quench and vibrations of the glass with PET-MAD, 6 runs (104 atoms): 812 to 2,100 s each on 4 vCPUs (AMD EPYC, Intel Xeon).", "r²SCAN relaxation of the glass in our DFT code, 6 runs (104 atoms): 89 to 534 s each on 16 vCPUs (AMD EPYC).", "levels of the glass in our DFT code, once with HSE06 and twice with dielectric-dependent PBE0, 6 runs (104 atoms): 220 to 393 s each on 16 vCPUs (AMD EPYC).", "melt and quench of the insulator on the channel with PET-MAD, 10 runs (208 atoms): 430 to 1,037 s each on 16 vCPUs (AMD EPYC, Intel Xeon).", "r²SCAN relaxation of the stack in our DFT code, 10 runs (208 atoms): 125 to 345 s each on 16 vCPUs (Intel Xeon)."]}